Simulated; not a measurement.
{"formula": "BaZn2Si2", "space_group": "I4/mmm", "property": "Raman spectrum", "method": {"name": "harmonic modes at Γ, from force constants by perturbation theory in r²SCAN", "program": "The DFT code, with our own scripts for the modes and their symmetries", "known_error": "In our tests on 8 metals, half of 23 measured Raman lines were met within 2.1%, but three were 13 to 15% off."}, "notes": ["Only a few kinds of bond are examined in naming a mode's motion, so it may also stretch others.", "The lines' areas aren't calculated.", "The k-points can move a metal's low modes far: in our tests a denser mesh raised one by half in one metal, and made a large imaginary one real in another."], "caution": "Some of these results are doubtful; see the notes after them.", "structure": {"cell": {"a": 4.492, "c": 10.128}, "sites": [["Ba", "2a", 0, 0, 0], ["Zn", "4d", 0, 0.5, 0.25], ["Si", "4e", 0, 0, 0.3794]], "relaxed_in": "r²SCAN", "starting_structure": "a calculated one from the Materials Project"}, "values": {"lines_allowed_by_symmetry": 4, "strongest_line_cm-1": null, "strongest_line_percent_of_area": null, "strongest_line_efficiency_1e-9_per_cm_per_sr": null, "total_efficiency_1e-9_per_cm_per_sr": null, "lines": [{"frequency_cm-1": 80, "symmetry": "Eg", "kinetic_energy_and_motion": "Zn 77%, Si 23%"}, {"frequency_cm-1": 131, "symmetry": "B1g", "kinetic_energy_and_motion": "Zn 100%"}, {"frequency_cm-1": 238, "symmetry": "Eg", "kinetic_energy_and_motion": "Si 77%, Zn 23%; stretches Zn–Si"}, {"frequency_cm-1": 372, "symmetry": "A1g", "kinetic_energy_and_motion": "Si 100%; stretches Si–Si and Zn–Si"}], "optical_modes_by_where_symmetry_allows_them": {"Raman": "A1g + B1g + 2Eg", "infrared": "2A2u + 2Eu"}}, "ground_state": {"method": "r²SCAN", "program": "dft", "energy_above_hull_meV_per_atom": 0, "magnetic_order": "none"}, "notes_on_the_results": {"notes": ["In r²SCAN the crystal has no gap, so any laser would be in resonance.", "A separate calculation of its harmonic spectrum, by frozen waves, found no imaginary mode at its own wavevectors.", "The remaining notes are on the crystal's structure and ground state.", "Learned potentials relaxed some other structures of this formula and put them higher, and DFT didn't calculate them, so one may still be lower."]}, "run_times": {"this_property": ["r²SCAN DFPT Γ-point phonons with their ground state (5 atoms, 864 k-points): 76 s on 16 vCPUs (AMD EPYC)."]}}